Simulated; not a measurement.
{"formula": "Cd(NH3)2B6O10N2H6", "space_group": "Fdd2", "property": "Bader charges", "method": {"name": "r²SCAN+rVV10, with Bader's analysis of the density", "program": "our DFT code", "known_error": "In our tests on over 100 crystals, our DFT code's and VASP's mean charges of an element differed by 0.01 e in the median, and by about 0.3 e at most, in perchlorates, where our DFT code's match a calculation with all the electrons."}, "notes": ["Sites are numbered by element in the order of the structure's list, and are given only where an element's atoms differ by 0.05 e or more.", "A Bader charge is not an oxidation state: in a salt it's usually smaller, and in an alloy it also counts how the atoms share the space.", "Our own script averages the atoms' charges, and gives any maximum of the density on a bond between two like atoms of a non-metal or metalloid to those atoms.", "The remaining notes are on the crystal's structure and ground state.", "The gap in r²SCAN+rVV10 is typically 20 to 30% too narrow, by our tests."], "values": {"mean_charges_e": {"Cd": 1.34, "B": 2.43, "O": -1.62, "N": -1.29, "H": 0.45}, "charges_of_unlike_sites_e": {"N1": -1.2, "N2": -1.37, "H1": 0.48, "H2": 0.45, "H3": 0.46, "H4": 0.46, "H5": 0.45, "H6": 0.4}, "mean_basin_volumes_Å3": {"Cd": 14.8, "B": 1.3, "O": 13.4, "N": 14.2, "H": 3.0}}, "structure": {"cell": {"a": 9.636, "b": 23.421, "c": 8.816}, "sites": [["Cd", "8a", 0, 0, 0.0055], ["B", "16b", 0.0237, 0.0694, 0.7021], ["B", "16b", 0.0474, 0.24, 0.9942], ["B", "16b", 0.0923, 0.2758, 0.7367], ["O", "16b", 0, 0.2514, 0.8362], ["O", "16b", 0.0486, 0.0577, 0.5403], ["O", "16b", 0.0775, 0.2703, 0.5839], ["O", "16b", 0.1186, 0.4379, 0.2497], ["O", "16b", 0.1225, 0.0395, 0.8003], ["N", "16b", 0.0073, 0.416, 0.6354], ["N", "16b", 0.0501, 0.1362, 0.7209], ["H", "16b", 0.0169, 0.3385, 0.1586], ["H", "16b", 0.0371, 0.1204, 0.0923], ["H", "16b", 0.042, 0.1501, 0.8312], ["H", "16b", 0.0464, 0.0713, 0.23], ["H", "16b", 0.1018, 0.3992, 0.943], ["H", "16b", 0.1063, 0.4067, 0.6656]], "relaxed_in": "r²SCAN+rVV10", "starting_structure": "a calculated one from the Materials Project"}, "ground_state": {"method": "r²SCAN+rVV10", "program": "our DFT code", "energy_above_hull_meV_per_atom": 0, "magnetic_order": "none"}, "run_times": {"this_property": ["Our DFT code, r²SCAN+rVV10 single point with Bader charges (66 atoms, 96 k-points): 68 s on 16 vCPUs (AMD EPYC)."]}}